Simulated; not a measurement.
{"formula": "Cu13Al3", "space_group": "Amm2", "property": "electric field gradients and quadrupole couplings", "method": {"name": "r²SCAN", "program": "dft", "known_error": "In our tests on 74 crystals, 83 quadrupole couplings of various elements lay typically 10% from the measured ones, and within 25% four times in five, though small ones can be far off."}, "notes": ["The gradients are for atoms at rest. Vzz is the tensor's principal value of largest size. A coupling is the size of eQVzz/h, for the isotope's tabulated quadrupole moment Q (Stone, IAEA, INDC(NDS)-0833, 2021). A site's number counts its element's sites in the structure's order."], "caution": "Some of these results are doubtful; see the notes after them.", "structure": {"cell": {"a": 7.326, "b": 7.141, "c": 7.316}, "sites": [["Cu", "2a", 0, 0, 0.001], ["Cu", "2a", 0, 0, 0.4976], ["Cu", "2b", 0.5, 0, 0], ["Cu", "4c", 0.2495, 0, 0.2437], ["Cu", "4d", 0, 0.245, 0.2486], ["Cu", "4e", 0.5, 0.2433, 0.7432], ["Cu", "8f", 0.2489, 0.2471, 0.4983], ["Al", "2b", 0.5, 0, 0.4806], ["Al", "4c", 0.2419, 0, 0.7549]], "relaxed_in": "r²SCAN", "starting_structure": "a calculated one from the Alexandria database"}, "values": {"sites": {"Cu1": {"Vzz_1e21_V_per_m2": -1.13, "asymmetry": 0.03, "Vzz_axis": "along b", "isotope": "63Cu", "quadrupole_coupling_size_MHz": 6.04, "highest_NQR_line_MHz": 3.02}, "Cu2": {"Vzz_1e21_V_per_m2": -1.23, "asymmetry": 0.09, "Vzz_axis": "along b", "isotope": "63Cu", "quadrupole_coupling_size_MHz": 6.55, "highest_NQR_line_MHz": 3.28}, "Cu3": {"Vzz_1e21_V_per_m2": -0.78, "asymmetry": 0.18, "Vzz_axis": "along b", "isotope": "63Cu", "quadrupole_coupling_size_MHz": 4.13, "highest_NQR_line_MHz": 2.08}, "Cu4": {"Vzz_1e21_V_per_m2": 0.89, "asymmetry": 0.45, "Vzz_axis": "along its bonds to Al and Cu", "isotope": "63Cu", "quadrupole_coupling_size_MHz": 4.72, "highest_NQR_line_MHz": 2.44}, "Cu5": {"Vzz_1e21_V_per_m2": -1.44, "asymmetry": 0.02, "Vzz_axis": "along c", "isotope": "63Cu", "quadrupole_coupling_size_MHz": 7.68, "highest_NQR_line_MHz": 3.84}, "Cu6": {"Vzz_1e21_V_per_m2": 2.13, "asymmetry": 0.51, "Vzz_axis": "at 14° to its shortest bond (to Al)", "isotope": "63Cu", "quadrupole_coupling_size_MHz": 11.3, "highest_NQR_line_MHz": 5.9}, "Cu7": {"Vzz_1e21_V_per_m2": 2.2, "asymmetry": 0.65, "Vzz_axis": "at 13° to its shortest bond (to Al)", "isotope": "63Cu", "quadrupole_coupling_size_MHz": 11.7, "highest_NQR_line_MHz": 6.24}, "Al1": {"Vzz_1e21_V_per_m2": -0.23, "asymmetry": 0.13, "isotope": "27Al", "quadrupole_coupling_size_MHz": 0.8, "highest_NQR_line_MHz": 0.239}, "Al2": {"Vzz_1e21_V_per_m2": 0.28, "asymmetry": 0.56, "isotope": "27Al", "quadrupole_coupling_size_MHz": 1.0, "highest_NQR_line_MHz": 0.284}}}, "ground_state": {"method": "r²SCAN", "program": "dft", "energy_above_hull_meV_per_atom": 29, "magnetic_order": "none"}, "notes_on_the_results": {"notes": ["At Cu1, a coarser mesh of k-points changes the gradient by 9%.", "At Cu2, a coarser mesh of k-points changes the gradient by 5%.", "At Cu3, a coarser mesh of k-points changes the gradient by 12%.", "At Cu4, a coarser mesh of k-points changes the gradient by 10%.", "At Cu5, a coarser mesh of k-points changes the gradient by 8%.", "By Löwdin's projections, Cu5's d orbitals hold 9.77 electrons, and dxy + dx²−y² − (dxz + dyz)/2 − dz² is −0.02, with z along the axis of Vzz; Cu6's d orbitals hold 9.75 electrons, and dxy + dx²−y² − (dxz + dyz)/2 − dz² is +0.03, with z along the axis of Vzz; Cu7's d orbitals hold 9.76 electrons, and dxy + dx²−y² − (dxz + dyz)/2 − dz² is +0.04, with z along the axis of Vzz. These counts move charge from anions to cations, so they compare only between sites with like neighbours, and to about 0.03 electron. A positive imbalance makes Vzz more positive, but uneven p orbitals, which aren't counted, often outweigh it.", "At Al1 and Al2, a coarser mesh of k-points may change the gradient by up to a quarter, or by 0.04 × 10²¹ V/m² where it is small."]}, "run_times": {"this_property": ["r²SCAN single point with electric field gradients, 2 runs (16 atoms): 34 s (500 k-points) and 92 s (972 k-points) on 16 vCPUs (Intel Xeon).", "r²SCAN single point (16 atoms, 500 k-points): 21 s on 16 vCPUs (AMD EPYC).", "Together these used 39 vCPU-minutes."]}}